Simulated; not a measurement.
{"formula": "Sr2Os3B5", "space_group": "C2", "property": "electric field gradients and quadrupole couplings", "method": {"name": "r²SCAN", "program": "dft", "known_error": "These runs use's own PAW data, which differ from the ground state's."}, "notes": ["The gradients are for atoms at rest. Vzz is the tensor's principal value of largest size. A coupling is the size of eQVzz/h, for the isotope's tabulated quadrupole moment Q (Stone, IAEA, INDC(NDS)-0833, 2021). A site's number counts its element's sites in the structure's order.", "Spin–orbit coupling is left out, which can move the gradients at and beside Os. In our tests it moved some heavy elements' by next to nothing, and Bi's in Bi₂Se₃ by over half."], "caution": "Some of these results are doubtful; see the notes after them.", "values": {"sites": {"Sr": {"Vzz_1e21_V_per_m2": -8.75, "asymmetry": 0.28, "isotope": "87Sr", "quadrupole_coupling_size_MHz": 64.6, "highest_NQR_line_MHz": 10.7}, "Os1": {"Vzz_1e21_V_per_m2": 41.6, "asymmetry": 0.43, "Vzz_axis": "along a", "isotope": "189Os", "quadrupole_coupling_size_MHz": 866, "highest_NQR_line_MHz": 446}, "Os2": {"Vzz_1e21_V_per_m2": -14.7, "asymmetry": 0.99, "isotope": "189Os", "quadrupole_coupling_size_MHz": 305, "highest_NQR_line_MHz": 176}, "B1": {"Vzz_1e21_V_per_m2": -2.06, "asymmetry": 0.16, "isotope": "11B", "quadrupole_coupling_size_MHz": 2.02, "highest_NQR_line_MHz": 1.01}, "B2": {"Vzz_1e21_V_per_m2": 1.88, "asymmetry": 0.32, "isotope": "11B", "quadrupole_coupling_size_MHz": 1.85, "highest_NQR_line_MHz": 0.941}, "B3": {"Vzz_1e21_V_per_m2": 1.33, "asymmetry": 0.12, "isotope": "11B", "quadrupole_coupling_size_MHz": 1.31, "highest_NQR_line_MHz": 0.655}}}, "structure": {"cell": {"a": 10.841, "b": 4.087, "c": 7.984, "beta": 124.19}, "sites": [["Sr", "4c", 0.1636, 0, 0.7694], ["Os", "2a", 0, 0.7771, 0], ["Os", "4c", 0.1349, 0.5102, 0.4069], ["B", "2b", 0, 0.5017, 0.5], ["B", "4c", 0.0339, 0.2721, 0.1228], ["B", "4c", 0.1467, 0.9916, 0.3143]], "relaxed_in": "r²SCAN", "starting_structure": "a calculated one, made by putting other elements into a structure from the Materials Project or the Crystallography Open Database and relaxing it with the learned potential PET-OMat"}, "ground_state": {"method": "r²SCAN", "program": "dft", "energy_above_hull_meV_per_atom": 0, "magnetic_order": "none"}, "notes_on_the_results": {"notes": ["By Löwdin's projections in the DFT code, Os1's d orbitals hold 6.93 electrons, and dxy + dx²−y² − (dxz + dyz)/2 − dz² is −0.58, with z along the axis of Vzz; Os2's d orbitals hold 6.82 electrons, and dxy + dx²−y² − (dxz + dyz)/2 − dz² is +0.08, with z along the axis of Vzz. These counts move charge from anions to cations, so they compare only between sites with like neighbours, and to about 0.03 electron. A positive imbalance makes Vzz more positive, but uneven p orbitals, which aren't counted, often outweigh it.", "At Sr, B1, B2 and B3, a coarser mesh of k-points may change the gradient by up to a quarter, or by 0.04 × 10²¹ V/m² where it is small.", "We haven't compared a gradient at Os1 and Os2 with measurement, so the known error doesn't cover it.", "Where the asymmetry is near 1, Vzz's sign and axis say little."]}, "run_times": {"this_property": ["r²SCAN single point with electric field gradients (10 atoms, 2,673 k-points): 3.3 min on 4 vCPUs (Intel Xeon).", "r²SCAN single point with electric field gradients on a coarser k-mesh as a check (10 atoms, 1,344 k-points): 2.5 min on 4 vCPUs (Intel Xeon).", "r²SCAN single point (10 atoms, 672 k-points): 9 s on 16 vCPUs (AMD EPYC).", "Together these used 25 vCPU-minutes."]}}